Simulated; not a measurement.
{"formula": "Ba3SnN", "space_group": "P6_3/mmc", "property": "phonon-limited electrical resistivity", "method": {"name": "An attempt at harmonic phonons and their coupling to each spin's electrons by linear response in PBEsol, without spin–orbit coupling", "program": "dft", "known_error": "It leaves out magnons and disorder of the spins, and in our tests it gave 0.24 to 0.79 times the measured resistivities of seven magnets that are ordered at 300 K, and Fe's current a polarisation of 21%, against 77% measured in a film (arXiv:2412.20531)."}, "notes": ["It's in PBEsol since we don't run r²SCAN's linear response on magnets."], "caution": "The crystal's structure or ground state is in some doubt; see the notes after the results.", "values": {"resistivity_300K_microohm_cm": null}, "structure": {"cell": {"a": 7.641, "c": 6.657}, "sites": [["Ba", "6h", 0.8417, 0.6834, 0.25], ["Sn", "2c", "1/3", "2/3", 0.25], ["N", "2a", 0, 0, 0]], "relaxed_in": "r²SCAN+rVV10", "starting_structure": "a calculated one, made by putting other elements into a structure from the Materials Project or the Crystallography Open Database and relaxing it with the learned potential PET-OMat"}, "ground_state": {"method": "r²SCAN+rVV10", "program": "dft", "energy_above_hull_meV_per_atom": 13, "magnetic_order": "ferromagnetic"}, "notes_on_the_results": {"notes": ["No value is given. PBEsol loses its moments, so the response would be of another state than the ground state's. Either state may be the real one.", "The remaining notes are on the crystal's structure and ground state.", "DFT often gives a metal weak moments that the real one lacks, so this one's may not be real."]}, "run_times": {"this_property": ["PBEsol single point, 3 runs (10 atoms): from 10 s (36 k-points, spin-polarised) to 44 s (392 k-points, spin-polarised) on 4 vCPUs (Intel Xeon), summing to 89 s.", "PBEsol relaxation (10 atoms, 150 k-points, spin-polarised, 5 steps): 20 s on 16 vCPUs (Intel Xeon).", "Together these used 11 vCPU-minutes."]}}